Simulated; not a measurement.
{"formula": "Y2Mg3Al2", "space_group": "Cmmm", "property": "plasma frequency and Fermi velocity", "method": {"name": "r²SCAN", "program": "The DFT code and BoltzTraP2 26.3.1", "known_error": "In our tests on 28 metals, its plasma frequencies missed the measured ones by 13% in the median and were mostly too high, most of all in the magnets Fe and FeSn, at 1.7 and 2.6 times the measured."}, "notes": ["BoltzTraP2 interpolated the bands from 3781 irreducible k-points. The sums over the Fermi surface are at 300 K, without spin–orbit coupling. The plasma frequency is Drude's, unscreened. All electrons are taken to have one mean free path λ, which isn't calculated. Correlations that make electrons heavier are left out."], "values": {"plasma_frequency_eV": 3.42, "rms_fermi_velocity_1e5_m_per_s": 4.61, "resistivity_times_mean_free_path_1e-16_ohm_m2": 21.6, "lowest_plasma_frequency_eV": 2.55, "highest_plasma_frequency_eV": 4.15, "resistivity_times_mean_free_path_along_best_axis_1e-16_ohm_m2": 14.9, "resistivity_times_mean_free_path_along_worst_axis_1e-16_ohm_m2": 41.1}, "structure": {"cell": {"a": 4.44, "b": 21.441, "c": 3.509}, "sites": [["Y", "4i", 0, 0.1628, 0], ["Mg", "2a", 0, 0, 0], ["Mg", "4j", 0, 0.4247, 0.5], ["Al", "4j", 0, 0.2834, 0.5]], "relaxed_in": "r²SCAN", "starting_structure": "a calculated one from the Alexandria database"}, "ground_state": {"method": "r²SCAN", "program": "dft", "energy_above_hull_meV_per_atom": 54, "magnetic_order": "none"}, "notes_on_the_results": {"notes": ["The plasma frequency is 4.15 eV along c, 3.39 along a and 2.55 along b, with a root mean square of 3.42. On their own k-mesh, these sums have 0.50 states per eV and atom at the Fermi level.", "The resistivity times λ is 14.9 × 10⁻¹⁶ Ω m² along c, 21.1 along a and 41.1 along b, with a harmonic mean of 21.6."]}, "run_times": {"this_property": ["r²SCAN single point with band energies (7 atoms, 288 k-points, bands at 102 k-points): 17 s on 4 vCPUs (AMD EPYC).", "r²SCAN single point with band energies, 9 runs (7 atoms, 288 k-points): from 8 s (bands at 224 k-points) to 19 s (bands at 1,891 k-points) on 16 vCPUs (AMD EPYC), summing to 1.8 min.", "BoltzTraP2, band interpolation and Boltzmann transport, 4 runs (7 atoms, 6 bands): from 5 s (102 irreducible k-points) to 13 s (1,472 irreducible k-points) on 4 vCPUs (AMD EPYC), summing to 30 s.", "BoltzTraP2, band interpolation and Boltzmann transport (7 atoms, 6 bands, 3,781 irreducible k-points): 41 s on 32 vCPUs (AMD EPYC).", "Together these used 54 vCPU-minutes."]}}